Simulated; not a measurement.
{"formula": "Rb2SrCl6", "space_group": "C2/m", "property": "spin–orbit splittings at the band edges", "method": {"name": "r²SCAN with spin–orbit coupling", "program": "dft", "known_error": "In our tests on 11 semiconductors with no atom heavier than tellurium, r²SCAN's split-off energies were typically 5% under the measured ones (in Carrier and Wei, arXiv:cond-mat/0403409), while its gaps are usually too narrow, and its spin splittings have had only one test against measurement (Sakano et al., arXiv:1205.3005)."}, "notes": ["The bands, and so the gap, were made self-consistent with spin–orbit coupling, with no atom moved.", "The crystal has an inversion, which with time reversal keeps every level twofold, so no band's spins are split.", "Coordinates of k are in the reciprocal axes of the conventional cell.", "The remaining notes are on the crystal's structure and ground state.", "The gap of a halide in r²SCAN+rVV10 is typically 25 to 35% too narrow, by our tests."], "values": {"r²SCAN_gap_without_the_coupling_eV": 3.14, "r²SCAN_gap_with_the_coupling_eV": 3.11, "valence_top_at": "zone-boundary point k = (0, 0, 0.5)", "conduction_bottom_at": "near k = (0.33, 0, −0.33)", "valence_spin_splitting_meV": 0, "valence_spin_splitting_coefficient_α_eV_Å": 0, "conduction_spin_splitting_meV": 0, "conduction_spin_splitting_coefficient_α_eV_Å": 0}, "structure": {"cell": {"a": 14.741, "b": 4.492, "c": 8.978, "beta": 109.41}, "sites": [["Rb", "4i", 0.2093, 0, 0.7018], ["Sr", "2a", 0, 0, 0], ["Cl", "4i", 0.1406, 0, 0.3088], ["Cl", "4i", 0.3811, 0, 0.0517], ["Cl", "4i", 0.4672, 0, 0.3787]], "relaxed_in": "r²SCAN+rVV10", "starting_structure": "a calculated one from the Alexandria database"}, "ground_state": {"method": "r²SCAN+rVV10", "program": "dft", "energy_above_hull_meV_per_atom": 66, "magnetic_order": "none"}, "notes_on_the_results": {"notes": ["Without the coupling, neither edge is a threefold level that lies clear of the other bands, so no split-off energy is given.", "The remaining notes are on the crystal's structure and ground state.", "The crystal's relaxation began in space group P-1 with 9 atoms in the primitive cell, and ended within 0.03 Å of the higher symmetry of space group C2/m."]}, "run_times": {"this_property": ["r²SCAN single point (9 atoms, 36 k-points): 9 s on 4 vCPUs (Intel Xeon).", "r²SCAN single point (9 atoms, 160 k-points): 11 s on 16 vCPUs (Intel Xeon).", "r²SCAN single point with band energies (9 atoms, 36 k-points, bands at 134 k-points): 7 s on 16 vCPUs (Intel Xeon).", "r²SCAN single point with band energies (9 atoms, 36 k-points, bands at 44 k-points): 19 s on 4 vCPUs (Intel Xeon).", "r²SCAN+SOC single point with band energies (9 atoms, 36 k-points, with a search for the band edges over many further k-points): 10 s on 16 vCPUs (Intel Xeon).", "Together these used 9.3 vCPU-minutes."]}}